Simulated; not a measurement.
{"material": "amorphous SiO₂/largely crystalline HfO₂ with an oxide layer of 75% Ga and 25% Nb", "family": "dipole layers between amorphous silica and largely crystalline hafnia", "design": {"dopant": "Nb", "codopant": "Ga", "share": 75}, "added_cations_1e14_per_cm2": {"Ga": 5.44, "Nb": 1.81}, "method": "Learned potentials made this structure. NEP89 quenched the two films, and PET-MAD relaxed them, and then, with every mass set to 25 u, melted the middle of the stack at 5000 K, held it at 3200 K for 4.5 ps, cooled it to 1400 K in 9 ps and then to 100 K, and relaxed it. r²SCAN at 500 eV (PAW, Γ point, dipole correction) then relaxed it for up to 12 steps, towards 0.12 eV/Å. Atoms tagged 0 stayed where the potentials put them, and those tagged 2 moved as one body. The undoped stacks' and crystalline oxides' values were calculated beforehand in the DFT code, with the same PAW files. A threshold shift is the vacuum step of a blank, which is the same stack with a layer of HfO₂, less this stack's.", "check_against_measurements": "This method missed its check: for six elements, differences between mean shifts were 0.32 V off, where 0.25 was allowed and predicting no change gives 0.44. That supports a large change's direction, and not its size. The other quantities are unchecked. No measured shift was compared for Ga. No measured shift was compared for Nb.", "limits": "There is no silicon channel, gate metal or fixed charge, and the layer was put at the interface by hand. The potentials have no explicit long-range electrostatics. PET-MAD's energies favour large dipoles more than r²SCAN's do, so it probably exaggerates differences between layers. The slab's free faces can set its gap. The melt's height is fixed by an assumed volume for each oxide, which the added thickness mostly repeats.", "note": "This is one small glass. Its step scatters from glass to glass by 0.6 to 1.2 V, depending on the layer, so only the mean of many is a prediction. A state's shares are as the DFT code divides it among the atoms, and another division would give other shares.", "zero_of_the_shifts": "The blank only adds HfO₂ to HfO₂, which should shift nothing, yet its vacuum step lies 0.26 ± 0.05 V from that of the stack with no layer, for an unknown cause. So the zero of these shifts is unsure by about that much, and those from the blank were mostly more negative than the measured ones.", "threshold_shift_of_all_cells_V": {"mean": 0.107, "standard_error": 0.062, "cells": 126, "mean_from_the_stack_with_no_layer": 0.369}, "r2SCAN": {"vacuum_step_hafnia_less_silica_eV": -2.155, "slab_gap_eV": 3.968, "highest_filled_state_shares": {"Si": 0.0, "O": 0.94, "Hf": 0.05, "Nb": 0.0, "Ga": 0.01}, "lowest_empty_state_shares": {"Si": 0.01, "O": 0.37, "Hf": 0.04, "Nb": 0.49, "Ga": 0.08}, "threshold_shift_V": -0.15, "largest_force_left_eV_per_angstrom": 0.1, "dopants": {"Ga": {"effective_coordination_number": 4.53, "oxygen_bond_angstrom": 1.893, "share_of_its_oxygens_on_Si": 0.43, "share_of_its_oxygens_on_Hf": 0.48}, "Nb": {"effective_coordination_number": 3.87, "oxygen_bond_angstrom": 1.855, "share_of_its_oxygens_on_Si": 0.25, "share_of_its_oxygens_on_Hf": 0.38}}, "Si_O_Si_bridges": 41, "oxygens_on_one_Si": 14, "O_O_bonds": 0}, "structure_from_the_learned_potentials": {"cell_angstrom": [10.5, 10.5, 29.0], "elements": "Si O Si Si Si O O Si O O Si O O O O O Si O Si O O O O Si O Si Si O O O O Si O O O Si Si Si O O O Si Si Si Si O Si O O O O O O Si O O Si O O O O O O O O O Si O O Si O O Hf Hf O O O O Hf O Hf O O O O O O O Hf O O O O Hf Hf O O O Hf Hf O O Hf Hf O O O Hf O O O O O O O Hf Hf O Hf O O O O O O O O Hf O Hf O Hf Hf O O Hf O Hf O Hf O Hf Hf O O O Nb O Nb Ga Ga Ga O Ga O O O O O Ga O O O Ga O O", "tags": "0001010000011000011101010110001101000011101101101010110000110100111010112122212111221112112122221221222122112211222122111122111212112112212211111111111111111111111111", "positions_angstrom": [[4.517, 4.554, 6.27], [3.075, 4.313, 6.963], [4.161, 9.939, 6.287], [7.167, 9.896, 12.557], [8.043, 7.101, 6.352], [4.176, 0.668, 10.376], [4.951, 3.144, 5.613], [3.866, 0.668, 8.768], [1.1, 3.578, 8.63], [8.564, 9.489, 8.718], [5.426, 1.963, 6.63], [8.437, 0.231, 13.15], [3.868, 4.539, 16.055], [9.339, 2.092, 8.358], [1.422, 2.11, 6.522], [8.844, 5.83, 5.756], [1.598, 0.598, 7.103], [2.063, 9.2, 14.999], [4.404, 0.817, 11.997], [7.491, 9.262, 11.103], [9.036, 8.365, 6.414], [4.31, 4.332, 10.907], [6.899, 2.22, 7.196], [0.936, 3.058, 13.288], [2.257, 0.732, 8.582], [5.702, 5.181, 10.918], [8.906, 9.348, 10.295], [7.51, 6.721, 7.85], [4.508, 1.939, 7.984], [8.569, 0.456, 6.461], [1.116, 6.763, 12.024], [10.016, 7.034, 11.976], [5.689, 4.797, 7.376], [3.441, 4.96, 13.288], [2.621, 10.382, 6.067], [6.006, 6.187, 8.149], [9.541, 4.578, 6.471], [8.461, 1.982, 6.977], [5.919, 0.381, 12.359], [5.648, 6.188, 9.678], [9.743, 8.022, 10.699], [9.264, 9.726, 7.251], [3.466, 3.768, 12.176], [0.223, 5.388, 15.171], [1.624, 3.633, 7.077], [10.369, 1.973, 12.79], [9.929, 0.458, 12.434], [5.227, 0.574, 5.815], [7.022, 4.24, 10.749], [0.638, 4.596, 6.212], [4.204, 2.35, 12.518], [5.017, 7.252, 7.428], [3.749, 7.8, 13.56], [3.442, 9.38, 14.218], [9.304, 4.631, 8.105], [4.519, 5.859, 5.279], [5.155, 7.275, 5.802], [0.322, 10.137, 7.296], [9.742, 0.482, 17.719], [3.456, 10.345, 12.893], [6.736, 7.377, 5.418], [1.882, 3.398, 12.004], [4.384, 8.617, 5.38], [4.37, 9.854, 7.926], [9.049, 5.739, 11.778], [9.553, 3.54, 10.551], [8.447, 4.27, 11.532], [8.979, 3.137, 5.955], [9.666, 0.194, 10.842], [10.008, 3.449, 8.99], [2.114, 10.368, 18.037], [8.039, 3.596, 13.012], [3.728, 2.86, 22.201], [1.78, 6.578, 19.583], [8.971, 1.449, 21.716], [3.73, 1.487, 23.675], [1.981, 3.977, 21.899], [3.782, 10.369, 19.895], [0.229, 2.863, 22.196], [5.408, 4.885, 18.349], [5.533, 1.066, 19.569], [1.924, 2.474, 17.787], [5.477, 1.449, 21.715], [3.726, 6.747, 23.646], [6.315, 1.786, 14.878], [0.205, 7.929, 20.107], [10.329, 5.691, 19.006], [1.983, 9.234, 21.887], [5.565, 6.514, 19.549], [1.826, 7.878, 18.071], [7.229, 4.308, 23.72], [6.989, 4.21, 16.246], [3.725, 4.305, 23.721], [0.232, 8.117, 22.167], [5.477, 5.455, 23.285], [8.977, 3.974, 21.904], [5.99, 2.042, 17.866], [3.734, 9.543, 23.705], [8.981, 0.193, 23.293], [0.332, 9.353, 18.446], [5.476, 3.975, 21.909], [0.231, 4.308, 23.714], [7.231, 8.114, 22.171], [5.382, 5.784, 16.512], [0.228, 6.747, 23.639], [5.474, 6.702, 21.693], [3.835, 2.401, 20.035], [8.851, 6.886, 19.577], [5.486, 9.232, 21.89], [1.981, 6.707, 21.689], [0.287, 0.135, 19.95], [9.006, 8.459, 18.319], [7.226, 1.489, 23.677], [0.233, 9.545, 23.705], [0.23, 1.488, 23.666], [9.095, 1.362, 19.521], [3.733, 8.115, 22.169], [7.226, 6.748, 23.648], [8.063, 7.598, 15.289], [3.707, 7.607, 20.012], [1.239, 6.625, 14.794], [3.973, 1.63, 16.18], [8.973, 6.704, 21.69], [7.235, 9.544, 23.711], [7.184, 2.556, 20.097], [2.224, 4.836, 18.982], [7.458, 0.103, 19.372], [1.98, 5.455, 23.278], [8.985, 2.006, 15.411], [7.226, 2.861, 22.202], [0.396, 2.667, 20.02], [7.081, 3.664, 18.362], [8.978, 5.455, 23.28], [9.267, 6.016, 15.542], [6.274, 6.505, 14.851], [5.484, 0.193, 23.294], [1.984, 1.451, 21.714], [0.512, 3.92, 18.345], [8.981, 9.232, 21.888], [1.984, 0.193, 23.291], [5.358, 9.985, 17.953], [2.193, 1.29, 19.584], [3.602, 9.012, 18.372], [0.815, 4.456, 16.376], [4.649, 9.653, 15.239], [7.452, 5.422, 19.549], [7.59, 3.024, 14.797], [6.851, 8.658, 13.602], [2.815, 2.974, 16.136], [5.557, 0.5, 16.185], [5.541, 7.319, 13.381], [2.361, 6.424, 13.303], [5.903, 6.087, 12.194], [0.439, 8.684, 14.317], [9.034, 3.076, 18.254], [0.496, 9.949, 12.999], [7.284, 10.065, 16.331], [9.538, 7.672, 13.421], [7.145, 7.356, 17.074], [7.21, 9.154, 18.075], [9.631, 9.085, 15.615], [0.167, 4.387, 13.859], [6.962, 7.944, 19.9], [8.961, 0.279, 16.075], [4.665, 7.237, 17.75], [1.869, 2.55, 14.541]]}, "structure_after_r2SCAN": {"cell_angstrom": [10.5, 10.5, 29.0], "elements": "Si O Si Si Si O O Si O O Si O O O O O Si O Si O O O O Si O Si Si O O O O Si O O O Si Si Si O O O Si Si Si Si O Si O O O O O O Si O O Si O O O O O O O O O Si O O Si O O Hf Hf O O O O Hf O Hf O O O O O O O Hf O O O O Hf Hf O O O Hf Hf O O Hf Hf O O O Hf O O O O O O O Hf Hf O Hf O O O O O O O O Hf O Hf O Hf Hf O O Hf O Hf O Hf O Hf Hf O O O Nb O Nb Ga Ga Ga O Ga O O O O O Ga O O O Ga O O", "tags": "0001010000011000011101010110001101000011101101101010110000110100111010112122212111221112112122221221222122112211222122111122111212112112212211111111111111111111111111", "positions_angstrom": [[4.517, 4.554, 6.27], [3.075, 4.313, 6.963], [4.161, 9.939, 6.287], [7.285, 9.785, 12.503], [8.043, 7.101, 6.352], [4.206, 0.624, 10.366], [4.951, 3.144, 5.613], [3.866, 0.668, 8.768], [1.1, 3.578, 8.63], [8.564, 9.489, 8.718], [5.426, 1.963, 6.63], [8.567, 0.102, 13.105], [3.935, 4.396, 15.834], [9.339, 2.092, 8.358], [1.422, 2.11, 6.522], [8.844, 5.83, 5.756], [1.598, 0.598, 7.103], [2.203, 9.07, 14.914], [4.54, 0.739, 11.963], [7.635, 9.094, 11.092], [9.036, 8.365, 6.414], [4.42, 4.197, 10.768], [6.899, 2.22, 7.196], [1.06, 2.927, 13.078], [2.257, 0.732, 8.582], [5.777, 5.094, 10.836], [9.007, 9.259, 10.241], [7.51, 6.721, 7.85], [4.508, 1.939, 7.984], [8.569, 0.456, 6.461], [1.258, 6.681, 11.881], [10.162, 6.974, 11.834], [5.689, 4.797, 7.376], [3.489, 4.826, 13.138], [2.621, 10.382, 6.067], [6.006, 6.187, 8.149], [9.541, 4.578, 6.471], [8.461, 1.982, 6.977], [6.071, 0.292, 12.231], [5.665, 6.201, 9.688], [9.914, 7.959, 10.553], [9.264, 9.726, 7.251], [3.579, 3.638, 12.034], [0.405, 5.239, 14.973], [1.624, 3.633, 7.077], [10.419, 1.903, 12.634], [10.039, 0.367, 12.355], [5.227, 0.574, 5.815], [7.125, 4.217, 10.6], [0.638, 4.596, 6.212], [4.362, 2.273, 12.477], [5.017, 7.252, 7.428], [3.905, 7.693, 13.498], [3.614, 9.255, 14.204], [9.304, 4.631, 8.105], [4.519, 5.859, 5.279], [5.155, 7.275, 5.802], [0.322, 10.137, 7.296], [10.025, 0.389, 17.464], [3.661, 10.254, 12.912], [6.736, 7.377, 5.418], [2.023, 3.204, 11.794], [4.384, 8.617, 5.38], [4.37, 9.854, 7.926], [9.114, 5.744, 11.656], [9.64, 3.506, 10.555], [8.512, 4.272, 11.444], [8.979, 3.137, 5.955], [9.762, 0.099, 10.78], [10.008, 3.449, 8.99], [2.399, 10.234, 17.753], [8.124, 3.593, 12.898], [3.985, 2.65, 21.95], [2.041, 6.43, 19.319], [9.228, 1.239, 21.465], [3.987, 1.278, 23.425], [2.238, 3.768, 21.648], [3.997, 10.187, 19.635], [0.486, 2.653, 21.946], [5.587, 4.683, 18.185], [5.762, 0.86, 19.358], [2.092, 2.308, 17.544], [5.734, 1.239, 21.464], [3.983, 6.537, 23.396], [6.498, 1.656, 14.676], [0.49, 7.745, 19.854], [10.56, 5.603, 18.607], [2.24, 9.024, 21.636], [5.833, 6.367, 19.298], [2.099, 7.716, 17.793], [7.486, 4.098, 23.469], [7.13, 4.063, 16.083], [3.982, 4.095, 23.47], [0.489, 7.908, 21.916], [5.734, 5.246, 23.034], [9.234, 3.765, 21.654], [6.216, 1.819, 17.613], [3.992, 9.334, 23.454], [9.238, -0.017, 23.042], [0.617, 9.212, 18.135], [5.734, 3.766, 21.658], [0.488, 4.098, 23.463], [7.488, 7.904, 21.921], [5.481, 5.49, 16.321], [0.485, 6.538, 23.388], [5.731, 6.493, 21.442], [4.091, 2.221, 19.78], [9.109, 6.758, 19.299], [5.743, 9.022, 21.639], [2.238, 6.497, 21.438], [0.572, -0.038, 19.671], [9.276, 8.449, 18.216], [7.483, 1.28, 23.426], [0.49, 9.335, 23.454], [0.488, 1.279, 23.416], [9.366, 1.19, 19.272], [3.99, 7.905, 21.918], [7.483, 6.538, 23.397], [8.267, 7.427, 15.159], [3.964, 7.44, 19.744], [1.389, 6.51, 14.648], [4.165, 1.538, 15.94], [9.23, 6.494, 21.439], [7.492, 9.335, 23.46], [7.395, 2.39, 19.861], [2.405, 4.636, 18.825], [7.725, -0.035, 19.196], [2.237, 5.246, 23.027], [9.175, 1.92, 15.239], [7.483, 2.652, 21.951], [0.619, 2.5, 19.786], [7.297, 3.5, 18.174], [9.235, 5.246, 23.029], [9.429, 5.808, 15.341], [6.435, 6.401, 14.795], [5.741, -0.016, 23.043], [2.242, 1.241, 21.463], [0.704, 3.775, 18.122], [9.238, 9.023, 21.637], [2.241, -0.016, 23.04], [5.667, 9.773, 17.845], [2.439, 1.116, 19.325], [3.868, 8.847, 18.064], [1.019, 4.276, 16.14], [4.75, 9.507, 15.325], [7.712, 5.274, 19.244], [7.758, 2.906, 14.636], [6.948, 8.561, 13.544], [2.923, 2.796, 15.887], [5.791, 0.448, 16.083], [5.691, 7.194, 13.316], [2.503, 6.341, 13.156], [5.968, 5.872, 12.201], [0.602, 8.577, 14.192], [9.245, 2.931, 18.043], [0.643, 9.92, 12.956], [7.498, 9.998, 16.158], [9.702, 7.612, 13.283], [7.544, 7.262, 16.992], [7.492, 9.049, 17.883], [9.828, 8.926, 15.528], [0.358, 4.294, 13.628], [7.239, 7.768, 19.72], [9.171, 0.171, 15.856], [4.948, 7.052, 17.495], [1.966, 2.348, 14.312]]}, "run_times": ["melt and quench of 2 cells with the learned potential PET-MAD, 64 runs (166 atoms): 2,062 to 4,913 s each on 4 vCPUs (AMD EPYC, Intel Xeon).", "r²SCAN relaxation, 128 runs (166 atoms): 105 to 1,262 s each on 16 vCPUs (AMD EPYC, Intel Xeon).", "HSE06 single point, 4 runs (166 atoms): 441 to 734 s each on 16 vCPUs (AMD EPYC)."]}